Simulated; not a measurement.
{"formula": "SrY2Se3", "space_group": "P-3m1", "property": "electric field gradients and quadrupole couplings", "method": {"name": "r²SCAN+rVV10", "program": "dft", "known_error": "In our tests on 74 crystals, 83 quadrupole couplings of various elements lay typically 10% from the measured ones, and within 25% four times in five, though small ones can be far off."}, "notes": ["The gradients are for atoms at rest. Vzz is the tensor's principal value of largest size. A coupling is the size of eQVzz/h, for the isotope's tabulated quadrupole moment Q (Stone, IAEA, INDC(NDS)-0833, 2021). A site's number counts its element's sites in the structure's order."], "caution": "Some of these results are doubtful; see the notes after them.", "structure": {"cell": {"a": 4.157, "c": 10.225}, "sites": [["Sr", "1a", 0, 0, 0], ["Y", "2d", "1/3", "2/3", 0.3497], ["Se", "1b", 0, 0, 0.5], ["Se", "2d", "1/3", "2/3", 0.8159]], "relaxed_in": "r²SCAN+rVV10", "starting_structure": "a calculated one from the Open Quantum Materials Database"}, "values": {"sites": {"Sr": {"Vzz_1e21_V_per_m2": -1.4, "asymmetry": 0.0, "Vzz_axis": "along c", "isotope": "87Sr", "quadrupole_coupling_size_MHz": 10.3, "highest_NQR_line_MHz": 1.72}, "Y": {"Vzz_1e21_V_per_m2": 0.25, "asymmetry": 0.0}, "Se1": {"Vzz_1e21_V_per_m2": -1.49, "asymmetry": 0.0}, "Se2": {"Vzz_1e21_V_per_m2": 0.34, "asymmetry": 0.0}}}, "ground_state": {"method": "r²SCAN+rVV10", "program": "dft", "energy_above_hull_meV_per_atom": 8, "magnetic_order": "none"}, "notes_on_the_results": {"notes": ["At Y, Se1 and Se2, a coarser mesh of k-points may change the gradient by up to a quarter, or by 0.04 × 10²¹ V/m² where it is small."]}, "run_times": {"this_property": ["r²SCAN+rVV10 single point with electric field gradients (6 atoms, 3,087 k-points): 13 s on 16 vCPUs (AMD EPYC).", "r²SCAN+rVV10 single point with electric field gradients (6 atoms, 1,125 k-points): 23 s on 4 vCPUs (AMD EPYC).", "Together these used 5.0 vCPU-minutes."]}}